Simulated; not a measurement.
{"formula": "DyPdPb", "space_group": "P-62m", "property": "optical response and colour of a metal", "method": {"name": "r²SCAN", "program": "our DFT code", "known_error": "In our tests on 21 metals, its reflectance near 633 nm missed the measured one by 4 percentage points in the median, but by 19 to 28 in copper, TiN and AuAl₂, and in an earlier test by 38 in VN."}, "notes": ["The spectrum is that of independent particles, without local fields or spin–orbit coupling. The free electrons' damping isn't calculated, but taken as 0.1 eV. The transitions between bands are smeared by 0.1 eV, and their lifetimes, which would smooth peaks and dips, are left out.", "A reflectance is a flat surface's at normal incidence, and the colour is that of its mirror reflection in daylight. They and ε are means over polarisations. The film is free-standing and has that mean ε, and the sunlight is AM1.5G. The sphere is far smaller than the wavelength, and a value for a range is a mean over photon energy. The dip is the lowest clear local minimum from 390 to 750 nm, and its place is only rough.", "The 4f electrons of Dy are held in the core, so every transition from or to them is missing.", "The lowest plasmon is taken as the first energy at which ε₁ rises through zero with an ε₂ under 2, or under 5 if that zero is sharp. The strongest peak of energy loss can lie far higher. Over 8 eV ε₁ often grazes zero, so the plasmon can be many eV wide, and another zero could have counted. Its energy hasn't been tested against measurement.", "The remaining notes are on the crystal's structure and ground state.", "Dy is calculated as trivalent, with its 4f electrons held in the core, so their moment and levels are left out. Its PAW file is pslibrary's, regenerated with an added f projector that was set by agreement with VASP.", "The ground state's values with spin–orbit coupling are our DFT code's without it, plus the changes that VASP finds in r²SCAN, since our DFT code can't add it with our PAW files that hold 4f electrons in the core."], "caution": "The crystal's structure or ground state is in some doubt; see the notes after the results.", "values": {"unscreened_plasma_energy_of_free_electrons_eV": 3.1, "least_unscreened_plasma_energy_over_polarisations_eV": 1.76, "polarisation_of_plasmon_and_onset": "along c", "lowest_plasmon_eV": 13.23, "interband_onset_eV": null, "reflectance_percent": {"450 nm": 47, "550 nm": 47, "633 nm": 59, "650 nm": 60}, "permittivity_at_633_nm": {"ε1": -1.1, "ε2": 23}, "dip_in_reflectance": {"wavelength_nm": 480, "reflectance_percent": 43}, "interband_ε2": {"0.5 eV": 19, "0.75 eV": 24, "1 eV": 45, "1.25 eV": 30, "1.5 eV": 24, "2 eV": 21, "3 eV": 19, "5 eV": 8.3}, "plasmonic_quality_−ε1/ε2_at_633_nm": 0.05, "colour_CIELAB": {"L*": 76, "a*": 8, "b*": 3, "C*": 8}, "sunlight_absorbed_by_an_opaque_piece_percent": 44, "daylight_through_a_10_nm_film_percent": 27, "width_of_hyperbolic_range_eV": 0.14, "absorption_of_a_small_sphere_in_water_um2_per_um3": {"400 to 700 nm": 14, "700 to 1350 nm": 3.4}, "mean_interband_ε2_from_800_to_2500_nm": 31}, "structure": {"cell": {"a": 7.801, "c": 3.833}, "sites": [["Dy", "3f", 0.3982, 0, 0], ["Pd", "1a", 0, 0, 0], ["Pd", "2d", "1/3", "2/3", 0.5], ["Pb", "3g", 0.7314, 0, 0.5]], "relaxed_in": "r²SCAN", "starting_structure": "a calculated one from the Materials Project"}, "ground_state": {"method": "r²SCAN", "program": "our DFT code", "energy_above_hull_meV_per_atom": 0, "magnetic_order_without_4f_moments": "none"}, "notes_on_the_results": {"notes": ["The free electrons' plasma energy is 3.10 eV (1.8 across c and 4.8 along c). The plasmon is given for light polarised along c, where the crystal conducts best. That polarisation's ε₁ first rises through zero at 0.62 eV, but with an ε₂ of 35 that is too damped to count as a plasmon. The lowest zero that is sharp, or has little loss, is the plasmon at 13.23 eV.", "Up to 8 eV, the mean ε₂ of the transitions between bands has local peaks of 47 at 1.0 eV and 19 at 2.9 eV. For light polarised along c, the ε₂ of the transitions between bands is already over 1 at 0.3 eV, the lowest energy that is looked at, so no onset is given. A clear window, in which it stays under 1 just above the plasmon, is looked for only where the plasmon lies under 5 eV.", "At 633 nm, by axis, ε is 1.5 + 29i across c and −6.5 + 10i along c.", "Between 0.5 and 5 eV, a small sphere of it in water absorbs with its most prominent peak at 2.20 eV, where its cross-section for each volume is 16 μm² per μm³ and ε is −2.3 + 8.6i for the polarisation that absorbs most. By 5 eV that cross-section has risen further, to 65. The sphere's plasmon needs ε₁ near −3.5 and a small ε₂.", "From 0.37 eV to 0.51 eV the crystal is hyperbolic: ε₁ is negative for one polarisation and positive for another, and in both larger in size than ε₂. The loss matters least at 0.46 eV, where ε is 29 + 23i across c and −52 + 32i along c. Its lower end is set by the positive ε₁, and just beyond it ε is 22 + 22i across c. Its upper end is set by the negative ε₁, and just beyond it ε is −26 + 29i along c.", "The remaining notes are on the crystal's structure and ground state.", "Learned potentials relaxed some other structures of this formula and put them higher, and DFT didn't calculate them, so one may still be lower."]}, "run_times": {"this_property": ["Our DFT code, r²SCAN single point with independent-particle optics (9 atoms, 396 k-points, 88 empty bands): 53 min on 4 vCPUs (AMD EPYC)."]}}